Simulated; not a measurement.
{"material": "amorphous SiO₂/largely crystalline HfO₂ with an oxide layer of 50% Ta and 50% Zr, at 10.9×10¹⁴ cations/cm²", "family": "thinner and thicker dipole layers between amorphous silica and largely crystalline hafnia", "design": {"dopant": "Ta", "codopant": "Zr", "share": 50, "cations": 12}, "added_cations_1e14_per_cm2": {"Ta": 5.44, "Zr": 5.44}, "method": "Learned potentials made this structure. NEP89 quenched the two films, and PET-MAD relaxed them, and then, with every mass set to 25 u, melted the middle of the stack at 5000 K, held it at 3200 K for 4.5 ps, cooled it to 1400 K in 9 ps and then to 100 K, and relaxed it. r²SCAN at 500 eV (PAW, Γ point, dipole correction) then relaxed it for up to 12 steps, towards 0.12 eV/Å. Atoms tagged 0 stayed where the potentials put them, and those tagged 2 moved as one body. The undoped stacks' and crystalline oxides' values were calculated beforehand in the DFT code, with the same PAW files. A threshold shift is the vacuum step of a blank, which is the same stack with a layer of HfO₂, less this stack's. The blank's layer has as many cations as this one. What HSE06 adds to the blank is taken from a blank with eight. No cell was tested for whether bonds still join the silica to the hafnia.", "check_against_measurements": "At this dose the method failed its check. With La, Al and Y, mean shifts from the blank were 0.37 V off, where predicting no shift gives 0.29, though the three came out in the measured order. From the stack with no layer, which wasn't the check's zero, they were 0.20 V off. The measured values were interpolated or scaled from other doses, and the other elements and quantities are unchecked at this one. Measured with Ta alone, in other stacks: about +0.1 V from a cap of unknown dose (Sato et al., VLSI Symposium 2008). No measured shift was compared for Zr.", "limits": "There is no silicon channel, gate metal or fixed charge, and the layer was put at the interface by hand. The potentials have no explicit long-range electrostatics. PET-MAD's energies favour large dipoles more than r²SCAN's do, so it probably exaggerates differences between layers. The slab's free faces can set its gap. The melt's height is fixed by an assumed volume for each oxide, which the added thickness mostly repeats.", "note": "This is one small glass. Its step scatters from glass to glass by 0.6 to 1.2 V, depending on the layer, so only the mean of many is a prediction. A state's shares are as the DFT code divides it among the atoms, and another division would give other shares.", "zero_of_the_shifts": "The blank only adds HfO₂ to HfO₂, which should shift nothing, yet its vacuum step lies 0.41 ± 0.05 V from that of the stack with no layer, for an unknown cause. So the zero of these shifts is unsure by about that much, and those from the blank were mostly more negative than the measured ones. This layer's mean shift is negative from the blank and positive from the stack with no layer, so the calculation doesn't show which way it moves a threshold.", "threshold_shift_of_all_cells_V": {"mean": -0.177, "standard_error": 0.065, "cells": 128, "mean_from_the_stack_with_no_layer": 0.232}, "r2SCAN": {"vacuum_step_hafnia_less_silica_eV": -2.189, "slab_gap_eV": 3.985, "highest_filled_state_shares": {"O": 0.96, "Si": 0.0, "Hf": 0.02, "Ta": 0.01, "Zr": 0.01}, "lowest_empty_state_shares": {"O": 0.35, "Si": 0.0, "Hf": 0.11, "Ta": 0.5, "Zr": 0.04}, "threshold_shift_V": 0.395, "largest_force_left_eV_per_angstrom": 0.283, "dopants": {"Ta": {"effective_coordination_number": 5.52, "oxygen_bond_angstrom": 1.978, "share_of_its_oxygens_on_Si": 0.17, "share_of_its_oxygens_on_Hf": 0.6}, "Zr": {"effective_coordination_number": 4.78, "oxygen_bond_angstrom": 2.053, "share_of_its_oxygens_on_Si": 0.12, "share_of_its_oxygens_on_Hf": 0.58}}, "Si_O_Si_bridges": 44, "oxygens_on_one_Si": 8, "O_O_bonds": 0}, "structure_from_the_learned_potentials": {"cell_angstrom": [10.5, 10.5, 32.0], "elements": "O O O O O O O O O O Si O O Si O Si O Si Si Si O O Si O Si Si O O O O O O O O O Si Si Si Si O O O O Si Si Si Si O O O O O O Si O Si Si Si O Si Si O O O Si O O O O O O O O O Hf O O Hf O O O O Hf Hf O Hf Hf O O O O O O O Hf Hf Hf O O O Hf O O O O Hf O O O O O Hf Hf O O O O Hf O O O Hf Hf O O Hf Hf O O O Hf O Hf O O Hf Hf O Hf O Hf O O O O Ta O O O O Zr O O Zr O Ta O O O O Ta O O O Ta O O O Ta O O Zr O O Zr Zr O O Ta O O O Zr", "tags": "111111010110011001101100110001111110100000001100101011010100010101000000212212122222111121121111122112211112221212222211212122112222211111212211111111111111111111111111111111111111111", "positions_angstrom": [[4.17, 3.767, 12.456], [2.778, 2.544, 14.307], [9.156, 10.249, 11.171], [1.18, 0.378, 10.451], [10.206, 5.242, 11.254], [0.12, 2.587, 11.435], [4.453, 9.65, 7.211], [9.484, 9.222, 13.459], [8.537, 1.467, 6.762], [8.128, 6.861, 11.175], [4.381, 5.295, 12.145], [7.376, 3.233, 5.449], [0.946, 4.693, 7.451], [3.597, 2.356, 12.893], [5.648, 9.379, 16.733], [6.876, 3.673, 9.372], [5.668, 2.308, 6.974], [5.608, 0.03, 12.621], [1.404, 1.969, 10.676], [7.638, 4.477, 6.49], [7.708, 4.509, 10.437], [6.95, 2.108, 9.881], [7.037, 1.801, 6.234], [3.736, 7.984, 9.27], [1.675, 3.719, 14.532], [10.256, 10.255, 9.993], [4.227, 7.091, 6.863], [0.634, 2.072, 7.042], [2.06, 8.692, 7.344], [7.118, 7.184, 13.648], [6.364, 3.411, 17.582], [3.981, 5.786, 10.654], [9.168, 1.336, 13.473], [4.847, 1.373, 13.12], [2.33, 5.046, 15.224], [10.15, 5.696, 7.474], [6.783, 6.86, 12.115], [1.544, 3.213, 7.78], [5.978, 0.838, 9.621], [6.539, 0.26, 5.857], [0.088, 8.867, 9.176], [5.784, 6.479, 8.839], [7.687, 3.846, 7.988], [4.573, 2.698, 8.1], [2.481, 6.451, 14.345], [4.797, 7.026, 10.014], [0.469, 8.68, 7.594], [9.09, 5.178, 6.349], [5.688, 7.719, 11.206], [5.279, 3.87, 9.014], [5.986, 5.442, 12.296], [10.352, 9.984, 6.818], [2.68, 1.918, 11.654], [8.757, 10.439, 12.746], [9.738, 0.863, 8.949], [10.418, 3.986, 12.215], [5.798, 6.813, 7.232], [8.884, 5.636, 10.435], [4.536, 1.378, 9.056], [9.944, 0.983, 7.348], [3.575, 8.362, 7.68], [1.084, 7.15, 14.008], [6.461, 5.6, 6.403], [3.229, 10.481, 15.806], [6.073, 9.755, 7.074], [5.579, 0.035, 10.989], [9.519, 5.755, 8.968], [6.605, 8.215, 6.922], [3.15, 3.108, 7.439], [6.627, 10.364, 8.489], [1.504, 2.949, 9.368], [10.481, 7.232, 7.077], [4.671, 1.364, 24.734], [9.707, 5.497, 22.705], [1.168, 8.086, 26.123], [1.166, 9.34, 24.54], [7.752, 2.388, 19.684], [6.417, 5.501, 25.023], [4.462, 5.227, 20.877], [1.171, 6.614, 24.736], [6.417, 4.126, 26.493], [8.164, 9.342, 24.54], [9.918, 5.503, 25.023], [4.67, 2.834, 26.125], [2.905, 2.7, 22.381], [1.216, 3.861, 22.256], [7.994, 4.291, 18.77], [9.951, 10.418, 22.996], [8.168, 6.617, 24.733], [10.41, 0.903, 18.546], [2.674, 8.036, 22.611], [1.171, 4.088, 24.543], [7.836, 7.446, 21.927], [6.439, 10.235, 22.73], [9.153, 7.4, 17.738], [1.183, 9.464, 22.479], [0.903, 3.714, 18.51], [2.92, 1.686, 26.551], [2.918, 4.127, 26.502], [10.214, 8.32, 21.55], [8.202, 3.833, 22.488], [9.913, 1.688, 26.55], [2.92, 6.938, 26.551], [6.34, 5.12, 22.867], [6.384, 0.406, 18.75], [6.396, 6.575, 20.713], [3.411, 0.421, 18.724], [6.418, 9.378, 26.499], [8.168, 1.369, 24.725], [4.668, 6.616, 24.732], [3.006, 5.167, 22.96], [9.916, 0.252, 25.024], [4.781, 3.782, 22.326], [6.417, 6.935, 26.55], [9.918, 6.937, 26.549], [4.674, 9.341, 24.538], [4.665, 4.089, 24.542], [2.918, 0.252, 25.023], [2.973, 0.087, 22.817], [8.3, 10.388, 20.723], [1.167, 1.364, 24.74], [4.562, 9.287, 22.468], [4.67, 8.086, 26.123], [9.979, 4.952, 19.572], [2.918, 9.379, 26.492], [8.168, 2.836, 26.119], [6.513, 1.153, 20.749], [6.634, 2.551, 22.328], [8.168, 4.093, 24.537], [6.423, 1.685, 26.548], [8.167, 8.086, 26.124], [9.916, 4.129, 26.495], [6.42, 0.249, 25.023], [4.938, 7.448, 21.895], [0.543, 7.308, 16.821], [3.008, 1.365, 20.711], [8.328, 9.306, 22.39], [8.259, 7.009, 19.583], [1.168, 2.837, 26.127], [0.153, 7.442, 19.304], [2.919, 5.499, 25.028], [9.913, 9.379, 26.496], [9.975, 2.928, 22.332], [5.722, 8.188, 19.507], [1.362, 9.308, 18.352], [9.647, 6.374, 20.878], [5.559, 5.834, 16.118], [8.661, 7.655, 15.761], [4.703, 10.344, 20.752], [1.941, 2.504, 17.373], [10.408, 8.463, 14.983], [7.16, 10.418, 12.975], [8.258, 5.657, 17.232], [5.017, 4.71, 17.606], [1.283, 4.25, 13.05], [1.98, 7.377, 18.153], [8.869, 9.397, 18.125], [4.901, 9.418, 13.645], [3.29, 7.533, 15.255], [1.639, 2.956, 20.229], [3.084, 6.504, 21.486], [4.782, 2.422, 20.644], [1.261, 5.726, 21.252], [0.312, 3.179, 15.256], [9.014, 2.718, 14.769], [2.182, 5.41, 18.174], [7.712, 4.039, 15.122], [9.171, 3.901, 13.19], [4.313, 9.101, 15.434], [3.591, 8.272, 17.626], [9.461, 3.174, 17.859], [10.302, 9.636, 19.601], [3.491, 6.204, 13.124], [6.133, 5.498, 18.962], [8.448, 1.161, 18.012], [1.721, 0.501, 17.21], [7.906, 4.958, 20.832], [1.333, 0.045, 20.812], [4.955, 9.607, 18.598], [0.568, 10.117, 15.824], [8.358, 1.454, 16.085], [2.758, 7.504, 19.946], [7.372, 5.993, 15.315]]}, "structure_after_r2SCAN": {"cell_angstrom": [10.5, 10.5, 32.0], "elements": "O O O O O O O O O O Si O O Si O Si O Si Si Si O O Si O Si Si O O O O O O O O O Si Si Si Si O O O O Si Si Si Si O O O O O O Si O Si Si Si O Si Si O O O Si O O O O O O O O O Hf O O Hf O O O O Hf Hf O Hf Hf O O O O O O O Hf Hf Hf O O O Hf O O O O Hf O O O O O Hf Hf O O O O Hf O O O Hf Hf O O Hf Hf O O O Hf O Hf O O Hf Hf O Hf O Hf O O O O Ta O O O O Zr O O Zr O Ta O O O O Ta O O O Ta O O O Ta O O Zr O O Zr Zr O O Ta O O O Zr", "tags": "111111010110011001101100110001111110100000001100101011010100010101000000212212122222111121121111122112211112221212222211212122112222211111212211111111111111111111111111111111111111111", "positions_angstrom": [[4.42, 3.783, 12.465], [2.915, 2.599, 14.237], [9.193, 10.312, 11.16], [1.216, 0.414, 10.459], [10.33, 5.234, 11.157], [0.279, 2.621, 11.574], [4.453, 9.65, 7.211], [9.785, 9.591, 13.482], [8.537, 1.467, 6.762], [8.274, 6.885, 11.158], [4.597, 5.35, 12.279], [7.376, 3.233, 5.449], [0.946, 4.693, 7.451], [3.761, 2.379, 12.842], [6.237, 9.716, 16.611], [6.876, 3.673, 9.372], [5.668, 2.308, 6.974], [5.693, -0.046, 12.618], [1.493, 1.997, 10.698], [7.638, 4.477, 6.49], [7.736, 4.505, 10.439], [6.947, 2.11, 9.884], [7.037, 1.801, 6.234], [3.736, 7.984, 9.27], [1.83, 3.791, 14.483], [10.297, 10.274, 9.986], [4.227, 7.091, 6.863], [0.634, 2.072, 7.042], [2.06, 8.692, 7.344], [7.401, 7.348, 13.6], [6.668, 3.952, 17.745], [4.076, 5.896, 10.839], [8.978, 1.584, 13.381], [4.92, 1.298, 13.12], [2.345, 5.129, 15.266], [10.15, 5.696, 7.474], [6.949, 6.964, 12.103], [1.544, 3.213, 7.78], [5.978, 0.838, 9.621], [6.539, 0.26, 5.857], [0.088, 8.867, 9.176], [5.784, 6.479, 8.839], [7.687, 3.846, 7.988], [4.573, 2.698, 8.1], [2.72, 6.549, 14.516], [4.851, 7.078, 10.041], [0.469, 8.68, 7.594], [9.09, 5.178, 6.349], [5.831, 7.777, 11.175], [5.279, 3.87, 9.014], [6.195, 5.542, 12.365], [10.352, 9.984, 6.818], [2.843, 1.98, 11.585], [8.82, 10.6, 12.719], [9.738, 0.863, 8.949], [10.618, 4.096, 12.226], [5.798, 6.813, 7.232], [8.941, 5.608, 10.435], [4.536, 1.378, 9.056], [9.944, 0.983, 7.348], [3.575, 8.362, 7.68], [1.498, 7.41, 13.955], [6.461, 5.6, 6.403], [3.749, 10.425, 15.758], [6.073, 9.755, 7.074], [5.618, 0.017, 10.986], [9.519, 5.755, 8.968], [6.605, 8.215, 6.922], [3.15, 3.108, 7.439], [6.627, 10.364, 8.489], [1.504, 2.949, 9.368], [10.481, 7.232, 7.077], [5.358, 1.677, 24.598], [10.42, 5.8, 22.588], [1.856, 8.398, 25.988], [1.854, 9.652, 24.405], [8.347, 2.729, 19.636], [7.105, 5.813, 24.887], [5.112, 5.515, 20.65], [1.858, 6.926, 24.6], [7.104, 4.438, 26.358], [8.852, 9.654, 24.405], [10.606, 5.815, 24.888], [5.358, 3.146, 25.989], [3.544, 3.036, 22.213], [1.875, 4.198, 22.124], [8.509, 4.571, 18.674], [10.64, 10.77, 22.856], [8.856, 6.929, 24.598], [11.17, 1.16, 18.433], [3.314, 8.388, 22.348], [1.859, 4.4, 24.408], [8.551, 7.807, 21.921], [7.106, 10.574, 22.588], [9.743, 7.663, 17.644], [1.873, 9.833, 22.342], [1.488, 4.001, 18.338], [3.608, 1.999, 26.415], [3.606, 4.44, 26.366], [10.932, 8.679, 21.361], [8.878, 4.171, 22.341], [10.601, 2.0, 26.415], [3.608, 7.25, 26.416], [7.009, 5.477, 22.708], [7.057, 0.752, 18.667], [7.144, 6.998, 20.706], [4.1, 0.802, 18.567], [7.105, 9.69, 26.363], [8.856, 1.682, 24.589], [5.356, 6.928, 24.596], [3.704, 5.514, 22.797], [10.604, 0.564, 24.888], [5.432, 4.125, 22.175], [7.105, 7.247, 26.415], [10.606, 7.25, 26.414], [5.362, 9.653, 24.403], [5.353, 4.401, 24.407], [3.606, 0.564, 24.888], [3.646, 0.398, 22.76], [8.943, 10.771, 20.58], [1.855, 1.676, 24.605], [5.21, 9.614, 22.332], [5.358, 8.398, 25.987], [10.638, 5.318, 19.378], [3.606, 9.691, 26.357], [8.856, 3.148, 25.984], [7.137, 1.475, 20.7], [7.296, 2.899, 22.243], [8.856, 4.406, 24.402], [7.11, 1.997, 26.412], [8.855, 8.398, 25.989], [10.604, 4.441, 26.359], [7.108, 0.561, 24.887], [5.572, 7.745, 21.811], [1.046, 7.582, 16.668], [3.671, 1.739, 20.47], [9.027, 9.688, 22.226], [9.01, 7.476, 19.573], [1.856, 3.15, 25.992], [0.899, 7.713, 19.101], [3.607, 5.812, 24.892], [10.601, 9.691, 26.36], [10.643, 3.254, 22.164], [6.444, 8.656, 19.531], [2.148, 9.558, 18.081], [10.383, 6.684, 20.728], [6.08, 6.467, 16.218], [9.13, 7.942, 15.695], [5.308, 10.718, 20.653], [2.45, 2.828, 17.12], [10.837, 8.785, 14.877], [7.255, 10.332, 12.94], [8.89, 5.897, 17.136], [5.492, 5.413, 17.822], [1.514, 4.396, 13.0], [2.659, 7.611, 17.813], [9.601, 9.686, 18.043], [5.098, 9.287, 13.651], [3.443, 7.502, 15.672], [2.282, 3.291, 20.032], [3.762, 6.83, 21.263], [5.45, 2.77, 20.541], [1.924, 6.044, 21.112], [0.478, 3.172, 15.143], [9.116, 2.895, 14.74], [2.937, 5.663, 17.99], [7.872, 4.231, 15.199], [9.412, 4.181, 13.262], [4.83, 9.026, 15.558], [4.434, 8.47, 17.591], [10.03, 3.416, 17.845], [11.145, 9.842, 19.403], [3.869, 6.214, 13.441], [6.932, 6.117, 18.908], [9.129, 1.401, 18.075], [2.275, 0.827, 16.959], [8.616, 5.324, 20.708], [2.102, 0.332, 20.639], [5.64, 9.983, 18.5], [1.041, 10.453, 15.681], [8.752, 1.667, 16.196], [3.438, 7.678, 19.668], [7.827, 6.259, 15.287]]}, "run_times": ["melt and quench of 2 cells with the learned potential PET-MAD, 64 runs (183 atoms): 2,191 to 5,471 s each on 4 vCPUs (AMD EPYC, Intel Xeon).", "r²SCAN relaxation, 128 runs (183 atoms): 156 to 1,100 s each on 16 vCPUs (AMD EPYC, Intel Xeon).", "HSE06 single point, 4 runs (183 atoms): 549 to 808 s each on 16 vCPUs (AMD EPYC)."]}